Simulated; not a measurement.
{"formula": "Zr8Sn2Sb", "space_group": "C2/m", "property": "Mössbauer parameters", "of": {"nucleus": "119Sn"}, "method": {"name": "r²SCAN", "program": "dft", "known_error": "In our tests its isomer shifts missed 27 measured ones by 0.12 mm/s on average, and its splittings were typically a quarter off, and too large for tin(II)."}, "notes": ["The parameters are for atoms at rest. Velocities are for the γ ray of 23.87 keV. The splitting has the sign of eQVzz, for the excited level's tabulated quadrupole moment Q of −132 mb (Stone, IAEA, INDC(NDS)-0833, 2021).", "The isomer shift is against CaSnO₃ or SnO₂, from the density at the nucleus by a straight line that is fitted to the measured shifts of 27 sites. How well it ranks similar crystals hasn't been tested.", "Spin–orbit coupling is left out, which can move the gradients at and beside Sn and Sb. In our tests it moved some heavy elements' by next to nothing, and Bi's in Bi₂Se₃ by over half."], "values": {"sites": {"Sn": {"isomer_shift_mm_per_s": 1.66, "quadrupole_splitting_mm_per_s": -0.57, "Vzz_1e21_V_per_m2": 6.82, "asymmetry": 0.03, "Vzz_axis": "at 82° to its shortest bond (to Zr)"}}}, "structure": {"cell": {"a": 15.736, "b": 4.526, "c": 7.497, "beta": 111.68}, "sites": [["Zr", "4i", 0.0912, 0, 0.4438], ["Zr", "4i", 0.1785, 0, 0.916], ["Zr", "4i", 0.3521, 0, 0.7944], ["Zr", "4i", 0.4579, 0, 0.2498], ["Sn", "4i", 0.2863, 0, 0.3465], ["Sb", "2a", 0, 0, 0]], "relaxed_in": "r²SCAN", "starting_structure": "a calculated one from the Alexandria database"}, "ground_state": {"method": "r²SCAN", "program": "dft", "energy_above_hull_meV_per_atom": 110, "magnetic_order": "none"}, "notes_on_the_results": {"notes": ["By Löwdin's projections, Sn's valence shell holds 1.34 s and 3.16 p electrons, of which the p orbital along the axis of Vzz holds 1.02 electrons, and the two across it 1.07 each on average. These counts move charge from anions to cations, so they compare only between sites with like neighbours, and to about 0.03 electron. In our tests an imbalance of under 0.2 electron followed the gradient poorly. In a few test crystals an s electron was worth about +3.6 mm/s of shift, and a p electron −0.4."]}, "run_times": {"this_property": ["r²SCAN single point with electric field gradients, 2 runs (11 atoms): 12 s (432 k-points) and 17 s (972 k-points) on 16 vCPUs (AMD EPYC).", "r²SCAN single point (11 atoms, 432 k-points): 22 s on 16 vCPUs (AMD EPYC).", "Together these used 14 vCPU-minutes."]}}